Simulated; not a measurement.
{"formula": "Zr6PdP2", "space_group": "P-62m", "property": "plasma frequency and Fermi velocity", "method": {"name": "r²SCAN", "program": "The DFT code and BoltzTraP2 26.3.1", "known_error": "In our tests on 28 metals, its plasma frequencies missed the measured ones by 13% in the median and were mostly too high, most of all in the magnets Fe and FeSn, at 1.7 and 2.6 times the measured."}, "notes": ["BoltzTraP2 interpolated the bands from 273 irreducible k-points. The sums over the Fermi surface are at 300 K, without spin–orbit coupling. The plasma frequency is Drude's, unscreened. All electrons are taken to have one mean free path λ, which isn't calculated. Correlations that make electrons heavier are left out."], "structure": {"cell": {"a": 7.417, "c": 3.654}, "sites": [["Zr", "3f", 0.4172, 0, 0], ["Zr", "3g", 0.7377, 0, 0.5], ["Pd", "1a", 0, 0, 0], ["P", "2d", "1/3", "2/3", 0.5]], "relaxed_in": "r²SCAN", "starting_structure": "a calculated one from the Alexandria database"}, "values": {"plasma_frequency_eV": 3.23, "rms_fermi_velocity_1e5_m_per_s": 3.32, "resistivity_times_mean_free_path_1e-16_ohm_m2": 16.3, "lowest_plasma_frequency_eV": 2.48, "highest_plasma_frequency_eV": 4.36, "resistivity_times_mean_free_path_along_best_axis_1e-16_ohm_m2": 8.94, "resistivity_times_mean_free_path_along_worst_axis_1e-16_ohm_m2": 27.5}, "ground_state": {"method": "r²SCAN", "program": "dft", "energy_above_hull_meV_per_atom": 87, "magnetic_order": "none"}, "notes_on_the_results": {"notes": ["The plasma frequency is 2.48 eV in the ab plane and 4.36 along c, with a root mean square of 3.23. On their own k-mesh, these sums have 0.70 states per eV and atom at the Fermi level.", "The resistivity times λ is 27.5 × 10⁻¹⁶ Ω m² in the ab plane and 8.94 along c, with a harmonic mean of 16.3."]}, "run_times": {"this_property": ["r²SCAN single point with band energies, 2 runs (9 atoms, 297 k-points): 27 s (bands at 56 k-points) and 41 s (bands at 120 k-points) on 4 vCPUs (Intel Xeon).", "r²SCAN single point with band energies, 3 runs (9 atoms, 297 k-points): from 8 s (bands at 273 k-points) to 27 s (bands at 320 k-points) on 16 vCPUs, summing to 58 s.", "BoltzTraP2, band interpolation and Boltzmann transport, 3 runs (9 atoms, 7 bands): from 3 s (56 irreducible k-points) to 4 s (273 irreducible k-points) on 4 vCPUs (AMD EPYC), summing to 11 s.", "Together these used 21 vCPU-minutes."]}}